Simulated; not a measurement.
{"formula": "CsHoBeS3", "space_group": "Cmcm", "property": "band gap", "method": {"name": "HSE06, without phonons or spin–orbit coupling", "program": "our DFT code", "known_error": "In our tests on six semiconductors with 4f electrons in the core, HSE06's gap was narrower than the measured one, mostly an edge of absorption, by 0.35 eV on average and by up to 0.6."}, "notes": ["Real 4f levels can lie within the gap, and absorb light below it.", "Coordinates of k are in the reciprocal axes of the conventional cell.", "The remaining notes are on the crystal's structure and ground state.", "Ho is calculated as trivalent, with its 4f electrons held in the core, so their moment and levels are left out. Its PAW file is pslibrary's, regenerated with an added f projector that was set by agreement with VASP."], "values": {"band_gap_eV": 3.51, "gap_type": "indirect", "valence_top_at": "Γ", "conduction_bottom_at": "zone-boundary point k = (0, 1, 0)", "least_direct_gap_eV": 3.59, "least_direct_gap_at": "zone-boundary point k = (0, 1, 0)"}, "structure": {"cell": {"a": 3.865, "b": 15.254, "c": 10.317}, "sites": [["Cs", "4c", 0, 0.2642, 0.25], ["Ho", "4a", 0, 0, 0], ["Be", "4c", 0, 0.5425, 0.25], ["S", "4c", 0, 0.956, 0.25], ["S", "8f", 0, 0.3877, 0.5762]], "relaxed_in": "r²SCAN+rVV10", "starting_structure": "a calculated one from the Open Quantum Materials Database"}, "ground_state": {"method": "r²SCAN+rVV10", "program": "our DFT code", "energy_above_hull_meV_per_atom": 23, "band_gap_eV": 2.95, "magnetic_order_without_4f_moments": "none"}, "run_times": {"this_property": ["Our DFT code, HSE06 single point with band energies (12 atoms, 48 k-points, bands at 2 k-points): 91 s on 16 vCPUs (Intel Xeon)."]}}